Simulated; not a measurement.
{"formula": "Sc4CuAl", "space_group": "Cm", "property": "magnetic moments under pressure", "method": {"name": "r²SCAN, from cells of slightly less and more volume with the shape and atoms relaxed, at 0 K", "program": "dft", "known_error": "In our tests of r²SCAN on three strongly magnetic metals, the net moment's fall with pressure was within 12% of the measured one in two of them, but three times too small in YFe₂, and in 29 crystals whose d ln m/d ln V was 1 or more, another meta-GGA found no magnetic order in half, and typically differed by a factor of two in the rest."}, "notes": ["The remaining notes are on the crystal's structure and ground state.", "r²SCAN can give a metal moments that are too large, or that the real one lacks, and can choose the wrong order."], "caution": "The crystal's structure or ground state is in some doubt; see the notes after the results.", "values": {"log_moment_slope_with_log_volume": 0.19, "hydrostatic_bulk_modulus_GPa": 69.4}, "structure": {"cell": {"a": 11.227, "b": 3.374, "c": 7.976, "beta": 123.27}, "sites": [["Sc", "2a", 0, 0, 0], ["Sc", "2a", 0.1857, 0, 0.7158], ["Sc", "2a", 0.4109, 0, 0.2682], ["Sc", "2a", 0.7261, 0, 0.3936], ["Cu", "2a", 0.7018, 0, 0.0043], ["Al", "2a", 0.4541, 0, 0.673]], "relaxed_in": "r²SCAN", "starting_structure": "a calculated one from the Alexandria database"}, "ground_state": {"method": "r²SCAN", "program": "dft", "energy_above_hull_meV_per_atom": 76, "magnetic_order": "ferromagnetic", "kind_of_order_is_decided_in_this_method": false}, "notes_on_the_results": {"notes": ["With 2% less and more volume (steps of 0.02 in ln V), and the shape and atoms relaxed, in the same magnetic order, the pressure changes by +1.44 and −1.34 GPa, which is a bulk modulus of 69.4 GPa. Each 1% of volume changes a by 0.33%, b by 0.42% and c by 0.28%, and the angles too.", "The integral of the spin density's size, which is 0.37 μB per atom, changes by −0.44% when squeezed and by +0.31% when stretched, so d ln m/d ln V is 0.19. The net moment changes by −0.007 and +0.004 μB per formula unit.", "The remaining notes are on the crystal's structure and ground state.", "The magnetic order is undecided, since the lowest states are too close to rank with confidence."]}, "run_times": {"this_property": ["r²SCAN relaxation in a fixed cell, 7 runs (6 atoms, 756 k-points, spin-polarised): from 84 s (3 steps) to 2.6 min (4 steps) on 16 vCPUs (Intel Xeon), summing to 14 min."]}}